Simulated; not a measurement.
{"material": "amorphous Ta₀.₉Ga₀.₁O₂.₄ on 4H-SiC", "family": "amorphous insulators on GaN and silicon carbide", "design": {"channel": "4H-SiC", "host": "Ta", "guest": "Ga", "share": 0.1, "nitrogen": 0}, "what": "one periodic stack of amorphous Ta₀.₉Ga₀.₁O₂.₄ and 4H-SiC(0001), with two interfaces", "formula": "Ga3Ta25C120H24O79Si120", "method": "Quenched from the melt with the learned potential PET-MAD, and partly relaxed in r²SCAN with the channel's inner planes held. The barriers use this stack's line-up, HSE06 edges for the channel, and dielectric-dependent PBE0 edges for the vibrating glass. The channel is two mirrored halves, whose backs are capped with hydrogen and face each other across a gap.", "check_against_measurements": {"summary": "Barriers for holes were compared with 18 photoemission values from three groups, mostly of simple oxides on GaN. A change of insulator within one group's values was 0.63 eV off, against 1.03 eV for predicting no change, but among the metal oxides alone it was hardly better than predicting no change. Barriers for electrons failed the same check (1.6 eV off, no better than no change), and oxynitrides, the interface's own dipole and the other properties are unchecked.", "properties": {"barrier for holes": {"bar": "missed, with an error in a change of 0.63 eV, where 0.5 was allowed and predicting no change gives 1.03", "least_change_taken_as_resolved": "0.65 eV"}}, "failed": {"barrier for electrons": "an error in a change of 1.63 eV, against a bar of 0.50 and 1.60 for predicting no change"}}, "known_limit": "Against 12 measured cases on GaN and SiC, ten of this method's conduction edges were within about 0.8 eV, as often high as low. MgO's was about 3 eV too low, and that of an oxide of Al and Ti 1.5 eV too high. So a change in the barrier for electrons between insulators was no better than predicting none.", "caveats": ["By our own rule, a cell is partly crystallised if its cations' strongest Bragg peak is over half a perfect crystal's. Glassy ones have 0.15 to 0.4 of it, and some lie between.", "The hybrid's gaps of these glasses can miss those of real films by about 2 eV either way. Silica's is 9.9 eV against a measured 8.9 (Afanas'ev and Stesmans, 2000), and MgO's barriers on GaN are 2.3 eV for holes and 0.1 for electrons, against a measured 1.2 and 2.8 (Supardan and colleagues, 2019)."], "quench_ps": 13.8, "partly_crystallised": false, "strongest_bragg_peak_of_the_cations": 0.308, "barriers_ev": {"electrons": 0.32, "holes": 2.2}, "r2scan_gap_at_one_k_point_ev": 2.56, "largest_force_left_ev_angstrom": 0.741, "structure_from_learned_potential": {"lattice_angstrom": [[9.228, 5.328, 0.0], [-9.228, 5.328, 0.0], [0.0, 0.0, 45.34]], "sites_fractional": [["Si", 0.994, 0.4992, 0.6052], ["Si", 0.1671, 0.8371, 0.6056], ["Si", 0.0001, 0.0013, 0.606], ["Si", 0.1657, 0.3399, 0.6035], ["Si", 0.3329, 0.6744, 0.6046], ["Si", 0.3316, 0.1681, 0.606], ["Si", 0.4917, 0.5002, 0.6047], ["Si", 0.6651, 0.8356, 0.6035], ["Si", 0.5017, 0.0047, 0.605], ["Si", 0.6624, 0.3363, 0.6055], ["Si", 0.8287, 0.67, 0.6048], ["Si", 0.8296, 0.1652, 0.6028], ["C", 0.1623, 0.6674, 0.5915], ["C", 0.3334, 0.003, 0.5912], ["C", 0.1655, 0.1693, 0.5919], ["C", 0.3312, 0.5062, 0.5902], ["C", 0.4999, 0.8379, 0.5902], ["C", 0.496, 0.3346, 0.591], ["C", 0.6611, 0.666, 0.5906], ["C", 0.8346, 0.0003, 0.5901], ["C", 0.6649, 0.171, 0.5905], ["C", 0.8299, 0.5023, 0.5916], ["C", 0.9996, 0.8352, 0.5914], ["C", 0.9969, 0.3348, 0.5906], ["Si", 0.1656, 0.6667, 0.5494], ["Si", 0.3335, 0.0008, 0.5494], ["Si", 0.1664, 0.1667, 0.5495], ["Si", 0.3334, 0.5015, 0.5488], ["Si", 0.5, 0.8341, 0.5489], ["Si", 0.4992, 0.3332, 0.5493], ["Si", 0.6654, 0.6661, 0.549], ["Si", 0.834, 0.9998, 0.5488], ["Si", 0.6658, 0.1674, 0.549], ["Si", 0.8326, 0.5004, 0.5494], ["Si", 0.0001, 0.8337, 0.5494], ["Si", 0.9995, 0.3338, 0.5488], ["C", 0.1667, 0.5, 0.5351], ["C", 0.3333, 0.8333, 0.5351], ["C", 0.1667, 1.0, 0.5351], ["C", 0.3333, 0.3333, 0.5351], ["C", 0.5, 0.6667, 0.5351], ["C", 0.5, 0.1667, 0.5351], ["C", 0.6667, 0.5, 0.5351], ["C", 0.8333, 0.8333, 0.5351], ["C", 0.6667, 1.0, 0.5351], ["C", 0.8333, 0.3333, 0.5351], ["C", 0.0, 0.6667, 0.5351], ["C", 0.0, 0.1667, 0.5351], ["Si", 0.1667, 0.5, 0.4933], ["Si", 0.3333, 0.8333, 0.4933], ["Si", 0.1667, 1.0, 0.4933], ["Si", 0.3333, 0.3333, 0.4933], ["Si", 0.5, 0.6667, 0.4933], ["Si", 0.5, 0.1667, 0.4933], ["Si", 0.6667, 0.5, 0.4933], ["Si", 0.8333, 0.8333, 0.4933], ["Si", 0.6667, 1.0, 0.4933], ["Si", 0.8333, 0.3333, 0.4933], ["Si", 0.0, 0.6667, 0.4933], ["Si", 0.0, 0.1667, 0.4933], ["C", 0.1667, 0.6667, 0.4794], ["C", 0.3333, 0.0, 0.4794], ["C", 0.1667, 0.1667, 0.4794], ["C", 0.3333, 0.5, 0.4794], ["C", 0.5, 0.8333, 0.4794], ["C", 0.5, 0.3333, 0.4794], ["C", 0.6667, 0.6667, 0.4794], ["C", 0.8333, 0.0, 0.4794], ["C", 0.6667, 0.1667, 0.4794], ["C", 0.8333, 0.5, 0.4794], ["C", 0.0, 0.8333, 0.4794], ["C", 0.0, 0.3333, 0.4794], ["Si", 0.1667, 0.6667, 0.4378], ["Si", 0.3333, 0.0, 0.4378], ["Si", 0.1667, 0.1667, 0.4378], ["Si", 0.3333, 0.5, 0.4378], ["Si", 0.5, 0.8333, 0.4378], ["Si", 0.5, 0.3333, 0.4378], ["Si", 0.6667, 0.6667, 0.4378], ["Si", 0.8333, 0.0, 0.4378], ["Si", 0.6667, 0.1667, 0.4378], ["Si", 0.8333, 0.5, 0.4378], ["Si", 0.0, 0.8333, 0.4378], ["Si", 0.0, 0.3333, 0.4378], ["C", 1.0, 0.5, 0.4241], ["C", 0.1667, 0.8333, 0.4241], ["C", 0.0, 0.0, 0.4241], ["C", 0.1667, 0.3333, 0.4241], ["C", 0.3333, 0.6667, 0.4241], ["C", 0.3333, 0.1667, 0.4241], ["C", 0.5, 0.5, 0.4241], ["C", 0.6667, 0.8333, 0.4241], ["C", 0.5, 1.0, 0.4241], ["C", 0.6667, 0.3333, 0.4241], ["C", 0.8333, 0.6667, 0.4241], ["C", 0.8333, 0.1667, 0.4241], ["Si", 1.0, 0.5, 0.3823], ["Si", 0.1667, 0.8333, 0.3823], ["Si", 0.0, 0.0, 0.3823], ["Si", 0.1667, 0.3333, 0.3823], ["Si", 0.3333, 0.6667, 0.3823], ["Si", 0.3333, 0.1667, 0.3823], ["Si", 0.5, 0.5, 0.3823], ["Si", 0.6667, 0.8333, 0.3823], ["Si", 0.5, 1.0, 0.3823], ["Si", 0.6667, 0.3333, 0.3823], ["Si", 0.8333, 0.6667, 0.3823], ["Si", 0.8333, 0.1667, 0.3823], ["C", 0.1667, 0.6667, 0.3684], ["C", 0.3333, 0.0, 0.3684], ["C", 0.1667, 0.1667, 0.3684], ["C", 0.3333, 0.5, 0.3684], ["C", 0.5, 0.8333, 0.3684], ["C", 0.5, 0.3333, 0.3684], ["C", 0.6667, 0.6667, 0.3684], ["C", 0.8333, 0.0, 0.3684], ["C", 0.6667, 0.1667, 0.3684], ["C", 0.8333, 0.5, 0.3684], ["C", 0.0, 0.8333, 0.3684], ["C", 0.0, 0.3333, 0.3684], ["H", 0.1667, 0.6667, 0.3448], ["H", 0.3333, 0.0, 0.3448], ["H", 0.1667, 0.1667, 0.3448], ["H", 0.3333, 0.5, 0.3448], ["H", 0.5, 0.8333, 0.3448], ["H", 0.5, 0.3333, 0.3448], ["H", 0.6667, 0.6667, 0.3448], ["H", 0.8333, 0.0, 0.3448], ["H", 0.6667, 0.1667, 0.3448], ["H", 0.8333, 0.5, 0.3448], ["H", 0.0, 0.8333, 0.3448], ["H", 0.0, 0.3333, 0.3448], ["Si", 0.0001, 0.503, 0.9999], ["Si", 0.1698, 0.8335, 0.9991], ["Si", 0.9963, 0.999, 0.9986], ["Si", 0.1674, 0.3331, 0.0009], ["Si", 0.331, 0.6657, 0.002], ["Si", 0.3357, 0.1637, 0.9976], ["Si", 0.5009, 0.5024, 0.001], ["Si", 0.6664, 0.836, 0.0004], ["Si", 0.4966, 0.0022, 0.9987], ["Si", 0.6701, 0.3363, 0.9995], ["Si", 0.835, 0.6657, 0.9995], ["Si", 0.8307, 0.1652, 0.0003], ["C", 0.1654, 0.6666, 0.0146], ["C", 0.3326, 0.0004, 0.014], ["C", 0.1669, 0.1642, 0.0121], ["C", 0.3334, 0.4998, 0.0152], ["C", 0.499, 0.8353, 0.0133], ["C", 0.5004, 0.3331, 0.0126], ["C", 0.6686, 0.669, 0.0134], ["C", 0.8337, 0.0011, 0.0144], ["C", 0.6655, 0.1672, 0.0132], ["C", 0.834, 0.5004, 0.0145], ["C", 0.0011, 0.835, 0.0123], ["C", 0.9989, 0.3336, 0.0129], ["Si", 0.1661, 0.6668, 0.0558], ["Si", 0.3332, 0.0002, 0.0552], ["Si", 0.1668, 0.1655, 0.0548], ["Si", 0.3333, 0.4999, 0.0561], ["Si", 0.4998, 0.8342, 0.0553], ["Si", 0.4999, 0.3328, 0.0549], ["Si", 0.6673, 0.6672, 0.0553], ["Si", 0.8337, 0.0002, 0.0556], ["Si", 0.6662, 0.1667, 0.0551], ["Si", 0.8335, 0.5, 0.0556], ["Si", 0.0003, 0.8339, 0.0548], ["Si", 0.9996, 0.3335, 0.0552], ["C", 0.1667, 0.5, 0.0693], ["C", 0.3333, 0.8333, 0.0693], ["C", 0.1667, 1.0, 0.0693], ["C", 0.3333, 0.3333, 0.0693], ["C", 0.5, 0.6667, 0.0693], ["C", 0.5, 0.1667, 0.0693], ["C", 0.6667, 0.5, 0.0693], ["C", 0.8333, 0.8333, 0.0693], ["C", 0.6667, 1.0, 0.0693], ["C", 0.8333, 0.3333, 0.0693], ["C", 0.0, 0.6667, 0.0693], ["C", 0.0, 0.1667, 0.0693], ["Si", 0.1667, 0.5, 0.1111], ["Si", 0.3333, 0.8333, 0.1111], ["Si", 0.1667, 1.0, 0.1111], ["Si", 0.3333, 0.3333, 0.1111], ["Si", 0.5, 0.6667, 0.1111], ["Si", 0.5, 0.1667, 0.1111], ["Si", 0.6667, 0.5, 0.1111], ["Si", 0.8333, 0.8333, 0.1111], ["Si", 0.6667, 1.0, 0.1111], ["Si", 0.8333, 0.3333, 0.1111], ["Si", 0.0, 0.6667, 0.1111], ["Si", 0.0, 0.1667, 0.1111], ["C", 0.1667, 0.6667, 0.125], ["C", 0.3333, 0.0, 0.125], ["C", 0.1667, 0.1667, 0.125], ["C", 0.3333, 0.5, 0.125], ["C", 0.5, 0.8333, 0.125], ["C", 0.5, 0.3333, 0.125], ["C", 0.6667, 0.6667, 0.125], ["C", 0.8333, 0.0, 0.125], ["C", 0.6667, 0.1667, 0.125], ["C", 0.8333, 0.5, 0.125], ["C", 0.0, 0.8333, 0.125], ["C", 0.0, 0.3333, 0.125], ["Si", 0.1667, 0.6667, 0.1666], ["Si", 0.3333, 0.0, 0.1666], ["Si", 0.1667, 0.1667, 0.1666], ["Si", 0.3333, 0.5, 0.1666], ["Si", 0.5, 0.8333, 0.1666], ["Si", 0.5, 0.3333, 0.1666], ["Si", 0.6667, 0.6667, 0.1666], ["Si", 0.8333, 0.0, 0.1666], ["Si", 0.6667, 0.1667, 0.1666], ["Si", 0.8333, 0.5, 0.1666], ["Si", 0.0, 0.8333, 0.1666], ["Si", 0.0, 0.3333, 0.1666], ["C", 1.0, 0.5, 0.1804], ["C", 0.1667, 0.8333, 0.1804], ["C", 0.0, 0.0, 0.1804], ["C", 0.1667, 0.3333, 0.1804], ["C", 0.3333, 0.6667, 0.1804], ["C", 0.3333, 0.1667, 0.1804], ["C", 0.5, 0.5, 0.1804], ["C", 0.6667, 0.8333, 0.1804], ["C", 0.5, 1.0, 0.1804], ["C", 0.6667, 0.3333, 0.1804], ["C", 0.8333, 0.6667, 0.1804], ["C", 0.8333, 0.1667, 0.1804], ["Si", 1.0, 0.5, 0.2221], ["Si", 0.1667, 0.8333, 0.2221], ["Si", 0.0, 0.0, 0.2221], ["Si", 0.1667, 0.3333, 0.2221], ["Si", 0.3333, 0.6667, 0.2221], ["Si", 0.3333, 0.1667, 0.2221], ["Si", 0.5, 0.5, 0.2221], ["Si", 0.6667, 0.8333, 0.2221], ["Si", 0.5, 1.0, 0.2221], ["Si", 0.6667, 0.3333, 0.2221], ["Si", 0.8333, 0.6667, 0.2221], ["Si", 0.8333, 0.1667, 0.2221], ["C", 0.1667, 0.6667, 0.236], ["C", 0.3333, 0.0, 0.236], ["C", 0.1667, 0.1667, 0.236], ["C", 0.3333, 0.5, 0.236], ["C", 0.5, 0.8333, 0.236], ["C", 0.5, 0.3333, 0.236], ["C", 0.6667, 0.6667, 0.236], ["C", 0.8333, 0.0, 0.236], ["C", 0.6667, 0.1667, 0.236], ["C", 0.8333, 0.5, 0.236], ["C", 0.0, 0.8333, 0.236], ["C", 0.0, 0.3333, 0.236], ["H", 0.1667, 0.6667, 0.2596], ["H", 0.3333, 0.0, 0.2596], ["H", 0.1667, 0.1667, 0.2596], ["H", 0.3333, 0.5, 0.2596], ["H", 0.5, 0.8333, 0.2596], ["H", 0.5, 0.3333, 0.2596], ["H", 0.6667, 0.6667, 0.2596], ["H", 0.8333, 0.0, 0.2596], ["H", 0.6667, 0.1667, 0.2596], ["H", 0.8333, 0.5, 0.2596], ["H", 0.0, 0.8333, 0.2596], ["H", 0.0, 0.3333, 0.2596], ["O", 0.9078, 0.1448, 0.9071], ["Ta", 0.3222, 0.8233, 0.6703], ["O", 0.1809, 0.5131, 0.9188], ["Ta", 0.8218, 0.4986, 0.9364], ["O", 0.2975, 0.9773, 0.6889], ["O", 0.2366, 0.6167, 0.8051], ["O", 0.0932, 0.7965, 0.7978], ["Ta", 0.7498, 0.4829, 0.8168], ["O", 0.5103, 0.0047, 0.6412], ["O", 0.7431, 0.6491, 0.811], ["O", 0.971, 0.8415, 0.6881], ["O", 0.3474, 0.3241, 0.7971], ["O", 0.5061, 0.91, 0.6898], ["O", 0.5401, 0.5761, 0.8736], ["Ta", 0.8038, 0.8192, 0.6678], ["O", 0.3421, 0.7022, 0.866], ["O", 0.4423, 0.3907, 0.6941], ["O", 0.0166, 0.66, 0.9167], ["Ta", 0.952, 0.157, 0.804], ["O", 0.1511, 0.6593, 0.6864], ["O", 0.1821, 0.3424, 0.965], ["O", 0.698, 0.8635, 0.9078], ["O", 0.6408, 0.4204, 0.8524], ["Ta", 0.1248, 0.6867, 0.8228], ["O", 0.7871, 0.2503, 0.688], ["O", 0.1287, 0.0227, 0.7256], ["Ga", 0.1771, 0.6731, 0.9411], ["O", 0.338, 0.3863, 0.9081], ["O", 0.3436, 0.4935, 0.7513], ["O", 0.4894, 0.5103, 0.965], ["O", 0.1862, 0.8535, 0.6416], ["O", 0.5878, 0.751, 0.7479], ["O", 0.2786, 0.0512, 0.778], ["O", 0.4415, 0.6635, 0.9144], ["O", 0.8532, 0.7866, 0.7613], ["O", 0.1741, 0.1994, 0.6854], ["O", 0.5929, 0.917, 0.8574], ["O", 0.4894, 0.0141, 0.963], ["Ta", 0.6553, 0.0601, 0.8277], ["O", 0.8691, 0.5163, 0.7089], ["O", 0.6902, 0.3527, 0.9633], ["O", 0.0506, 0.7543, 0.742], ["O", 0.3171, 0.6492, 0.9658], ["Ga", 0.707, 0.6982, 0.8937], ["O", 0.093, 0.3898, 0.6944], ["O", 0.3727, 0.584, 0.695], ["O", 0.3104, 0.3913, 0.8533], ["Ta", 0.3093, 0.4793, 0.7908], ["Ta", 0.515, 0.5851, 0.7219], ["O", 0.3463, 0.1524, 0.9616], ["Ta", 0.1474, 0.0123, 0.6801], ["Ta", 0.263, 0.3978, 0.6763], ["O", 0.0025, 0.9906, 0.6426], ["Ta", 0.496, 0.8478, 0.8945], ["O", 0.6763, 0.8551, 0.9645], ["O", 0.8469, 0.3714, 0.9075], ["O", 0.7328, 0.218, 0.8547], ["O", 0.4666, 0.4817, 0.6408], ["Ta", 0.0859, 0.8258, 0.8928], ["O", 0.971, 0.9972, 0.9614], ["O", 0.92, 0.1407, 0.8442], ["Ta", 0.899, 0.2743, 0.88], ["O", 0.3101, 0.8371, 0.9135], ["O", 0.6753, 0.8431, 0.6394], ["O", 0.8166, 0.6842, 0.6403], ["O", 0.8008, 0.9857, 0.6865], ["O", 0.4671, 0.228, 0.9043], ["O", 0.486, 0.0467, 0.8153], ["O", 0.9765, 0.4847, 0.6416], ["O", 0.1849, 0.8285, 0.9637], ["O", 0.0005, 0.5177, 0.9636], ["Ta", 0.6929, 0.0656, 0.6717], ["O", 0.8535, 0.5111, 0.7769], ["O", 0.6522, 0.3398, 0.6418], ["O", 0.7921, 0.1809, 0.7957], ["O", 0.7097, 0.5449, 0.913], ["O", 0.5569, 0.0348, 0.9091], ["Ta", 0.0856, 0.9308, 0.7613], ["O", 0.201, 0.0011, 0.9114], ["Ta", 0.2877, 0.5179, 0.8798], ["O", 0.1733, 0.3648, 0.639], ["O", 0.3361, 0.6988, 0.6402], ["O", 0.6406, 0.5304, 0.7427], ["O", 0.9072, 0.806, 0.8845], ["O", 0.8151, 0.1502, 0.6381], ["O", 0.0825, 0.4203, 0.8675], ["Ta", 0.3953, 0.0574, 0.9296], ["O", 0.9381, 0.534, 0.8326], ["O", 0.3732, 0.192, 0.8464], ["O", 0.1018, 0.3397, 0.7962], ["O", 0.8369, 0.6504, 0.9639], ["O", 0.3343, 0.174, 0.6428], ["Ta", 0.3314, 0.4901, 0.9416], ["O", 0.5996, 0.3194, 0.7964], ["O", 0.6688, 0.6856, 0.6937], ["O", 0.0119, 0.0376, 0.7852], ["Ga", 0.5014, 0.3425, 0.6594], ["Ta", 0.4607, 0.3573, 0.8739], ["Ta", 0.4054, 0.1851, 0.8058], ["O", 0.8227, 0.1489, 0.9637], ["Ta", 0.9769, 0.4655, 0.6829], ["O", 0.1651, 0.8083, 0.857], ["O", 0.4972, 0.6313, 0.8019], ["Ta", 0.6803, 0.7591, 0.7846], ["O", 0.7212, 0.9263, 0.8046], ["Ta", 0.8235, 0.0049, 0.9395], ["Ta", 0.8516, 0.6068, 0.7438]]}, "structure_after_r2scan": {"lattice_angstrom": [[9.228, 5.328, 0.0], [-9.228, 5.328, 0.0], [0.0, 0.0, 45.34]], "sites_fractional": [["Si", 0.9963, 0.4976, 0.6054], ["Si", 0.1676, 0.8362, 0.6047], ["Si", 0.0007, 0.0, 0.6039], ["Si", 0.1678, 0.3373, 0.6042], ["Si", 0.3345, 0.6724, 0.6045], ["Si", 0.3333, 0.1667, 0.6044], ["Si", 0.4938, 0.498, 0.6048], ["Si", 0.6674, 0.8341, 0.604], ["Si", 0.5023, 0.002, 0.6049], ["Si", 0.6651, 0.3339, 0.605], ["Si", 0.831, 0.6691, 0.605], ["Si", 0.8314, 0.1641, 0.6027], ["C", 0.1639, 0.6664, 0.5917], ["C", 0.3347, 0.001, 0.5908], ["C", 0.1673, 0.1689, 0.5911], ["C", 0.3325, 0.5042, 0.5906], ["C", 0.5018, 0.836, 0.5905], ["C", 0.4986, 0.3336, 0.5907], ["C", 0.6628, 0.6646, 0.591], ["C", 0.8345, 0.999, 0.5898], ["C", 0.6661, 0.1686, 0.5904], ["C", 0.8322, 0.5014, 0.5918], ["C", 0.0, 0.8331, 0.5906], ["C", 0.9993, 0.3335, 0.5909], ["Si", 0.1657, 0.6664, 0.5494], ["Si", 0.3339, 0.0003, 0.5491], ["Si", 0.1667, 0.167, 0.5491], ["Si", 0.3335, 0.5012, 0.549], ["Si", 0.5005, 0.8338, 0.549], ["Si", 0.4998, 0.3332, 0.549], ["Si", 0.6656, 0.666, 0.5492], ["Si", 0.8337, 0.9994, 0.5486], ["Si", 0.6659, 0.1669, 0.5489], ["Si", 0.8331, 0.5003, 0.5494], ["Si", 1.0, 0.8329, 0.549], ["Si", 0.0, 0.3336, 0.549], ["C", 0.1667, 0.5, 0.5351], ["C", 0.3333, 0.8333, 0.5351], ["C", 0.1667, 1.0, 0.5351], ["C", 0.3333, 0.3333, 0.5351], ["C", 0.5, 0.6667, 0.5351], ["C", 0.5, 0.1667, 0.5351], ["C", 0.6667, 0.5, 0.5351], ["C", 0.8333, 0.8333, 0.5351], ["C", 0.6667, 1.0, 0.5351], ["C", 0.8333, 0.3333, 0.5351], ["C", 0.0, 0.6667, 0.5351], ["C", 0.0, 0.1667, 0.5351], ["Si", 0.1667, 0.5, 0.4933], ["Si", 0.3333, 0.8333, 0.4933], ["Si", 0.1667, 1.0, 0.4933], ["Si", 0.3333, 0.3333, 0.4933], ["Si", 0.5, 0.6667, 0.4933], ["Si", 0.5, 0.1667, 0.4933], ["Si", 0.6667, 0.5, 0.4933], ["Si", 0.8333, 0.8333, 0.4933], ["Si", 0.6667, 1.0, 0.4933], ["Si", 0.8333, 0.3333, 0.4933], ["Si", 0.0, 0.6667, 0.4933], ["Si", 0.0, 0.1667, 0.4933], ["C", 0.1667, 0.6667, 0.4794], ["C", 0.3333, 0.0, 0.4794], ["C", 0.1667, 0.1667, 0.4794], ["C", 0.3333, 0.5, 0.4794], ["C", 0.5, 0.8333, 0.4794], ["C", 0.5, 0.3333, 0.4794], ["C", 0.6667, 0.6667, 0.4794], ["C", 0.8333, 0.0, 0.4794], ["C", 0.6667, 0.1667, 0.4794], ["C", 0.8333, 0.5, 0.4794], ["C", 0.0, 0.8333, 0.4794], ["C", 0.0, 0.3333, 0.4794], ["Si", 0.1667, 0.6667, 0.4378], ["Si", 0.3333, 0.0, 0.4378], ["Si", 0.1667, 0.1667, 0.4378], ["Si", 0.3333, 0.5, 0.4378], ["Si", 0.5, 0.8333, 0.4378], ["Si", 0.5, 0.3333, 0.4378], ["Si", 0.6667, 0.6667, 0.4378], ["Si", 0.8333, 0.0, 0.4378], ["Si", 0.6667, 0.1667, 0.4378], ["Si", 0.8333, 0.5, 0.4378], ["Si", 0.0, 0.8333, 0.4378], ["Si", 0.0, 0.3333, 0.4378], ["C", 1.0, 0.5, 0.4241], ["C", 0.1667, 0.8333, 0.4241], ["C", 0.0, 0.0, 0.4241], ["C", 0.1667, 0.3333, 0.4241], ["C", 0.3333, 0.6667, 0.4241], ["C", 0.3333, 0.1667, 0.4241], ["C", 0.5, 0.5, 0.4241], ["C", 0.6667, 0.8333, 0.4241], ["C", 0.5, 1.0, 0.4241], ["C", 0.6667, 0.3333, 0.4241], ["C", 0.8333, 0.6667, 0.4241], ["C", 0.8333, 0.1667, 0.4241], ["Si", 1.0, 0.5, 0.3823], ["Si", 0.1667, 0.8333, 0.3823], ["Si", 0.0, 0.0, 0.3823], ["Si", 0.1667, 0.3333, 0.3823], ["Si", 0.3333, 0.6667, 0.3823], ["Si", 0.3333, 0.1667, 0.3823], ["Si", 0.5, 0.5, 0.3823], ["Si", 0.6667, 0.8333, 0.3823], ["Si", 0.5, 1.0, 0.3823], ["Si", 0.6667, 0.3333, 0.3823], ["Si", 0.8333, 0.6667, 0.3823], ["Si", 0.8333, 0.1667, 0.3823], ["C", 0.1667, 0.6667, 0.3684], ["C", 0.3333, 0.0, 0.3684], ["C", 0.1667, 0.1667, 0.3684], ["C", 0.3333, 0.5, 0.3684], ["C", 0.5, 0.8333, 0.3684], ["C", 0.5, 0.3333, 0.3684], ["C", 0.6667, 0.6667, 0.3684], ["C", 0.8333, 0.0, 0.3684], ["C", 0.6667, 0.1667, 0.3684], ["C", 0.8333, 0.5, 0.3684], ["C", 0.0, 0.8333, 0.3684], ["C", 0.0, 0.3333, 0.3684], ["H", 0.1667, 0.6667, 0.3448], ["H", 0.3333, 0.0, 0.3448], ["H", 0.1667, 0.1667, 0.3448], ["H", 0.3333, 0.5, 0.3448], ["H", 0.5, 0.8333, 0.3448], ["H", 0.5, 0.3333, 0.3448], ["H", 0.6667, 0.6667, 0.3448], ["H", 0.8333, 0.0, 0.3448], ["H", 0.6667, 0.1667, 0.3448], ["H", 0.8333, 0.5, 0.3448], ["H", 0.0, 0.8333, 0.3448], ["H", 0.0, 0.3333, 0.3448], ["Si", 0.0006, 0.5014, 0.9998], ["Si", 0.1715, 0.8328, 0.9989], ["Si", 0.9967, 0.9972, 0.9991], ["Si", 0.167, 0.3308, 0.0011], ["Si", 0.3314, 0.6635, 0.0016], ["Si", 0.3351, 0.1616, 0.9983], ["Si", 0.5008, 0.5009, 0.0008], ["Si", 0.6666, 0.8341, 0.0007], ["Si", 0.4971, 0.9999, 0.9996], ["Si", 0.6703, 0.3341, 0.9996], ["Si", 0.8349, 0.6633, 0.9991], ["Si", 0.8307, 0.1634, 0.0004], ["C", 0.1662, 0.6654, 0.0143], ["C", 0.3328, 0.9988, 0.0144], ["C", 0.1667, 0.1627, 0.0124], ["C", 0.3331, 0.498, 0.0151], ["C", 0.4988, 0.8327, 0.0134], ["C", 0.5008, 0.3321, 0.0124], ["C", 0.6689, 0.6672, 0.0133], ["C", 0.834, 0.9996, 0.0146], ["C", 0.666, 0.1658, 0.0134], ["C", 0.8343, 0.4988, 0.0144], ["C", 0.0015, 0.8328, 0.012], ["C", 0.9991, 0.3321, 0.0129], ["Si", 0.1663, 0.6666, 0.0556], ["Si", 0.333, 0.9997, 0.0554], ["Si", 0.1666, 0.1652, 0.0549], ["Si", 0.3332, 0.4996, 0.0561], ["Si", 0.4996, 0.8334, 0.0554], ["Si", 0.5, 0.3327, 0.0549], ["Si", 0.6674, 0.6668, 0.0553], ["Si", 0.8337, 0.9999, 0.0557], ["Si", 0.6664, 0.1666, 0.0553], ["Si", 0.8335, 0.4998, 0.0555], ["Si", 0.0004, 0.8334, 0.0547], ["Si", 0.9995, 0.3333, 0.0552], ["C", 0.1667, 0.5, 0.0693], ["C", 0.3333, 0.8333, 0.0693], ["C", 0.1667, 1.0, 0.0693], ["C", 0.3333, 0.3333, 0.0693], ["C", 0.5, 0.6667, 0.0693], ["C", 0.5, 0.1667, 0.0693], ["C", 0.6667, 0.5, 0.0693], ["C", 0.8333, 0.8333, 0.0693], ["C", 0.6667, 1.0, 0.0693], ["C", 0.8333, 0.3333, 0.0693], ["C", 0.0, 0.6667, 0.0693], ["C", 0.0, 0.1667, 0.0693], ["Si", 0.1667, 0.5, 0.1111], ["Si", 0.3333, 0.8333, 0.1111], ["Si", 0.1667, 1.0, 0.1111], ["Si", 0.3333, 0.3333, 0.1111], ["Si", 0.5, 0.6667, 0.1111], ["Si", 0.5, 0.1667, 0.1111], ["Si", 0.6667, 0.5, 0.1111], ["Si", 0.8333, 0.8333, 0.1111], ["Si", 0.6667, 1.0, 0.1111], ["Si", 0.8333, 0.3333, 0.1111], ["Si", 0.0, 0.6667, 0.1111], ["Si", 0.0, 0.1667, 0.1111], ["C", 0.1667, 0.6667, 0.125], ["C", 0.3333, 0.0, 0.125], ["C", 0.1667, 0.1667, 0.125], ["C", 0.3333, 0.5, 0.125], ["C", 0.5, 0.8333, 0.125], ["C", 0.5, 0.3333, 0.125], ["C", 0.6667, 0.6667, 0.125], ["C", 0.8333, 0.0, 0.125], ["C", 0.6667, 0.1667, 0.125], ["C", 0.8333, 0.5, 0.125], ["C", 0.0, 0.8333, 0.125], ["C", 0.0, 0.3333, 0.125], ["Si", 0.1667, 0.6667, 0.1666], ["Si", 0.3333, 0.0, 0.1666], ["Si", 0.1667, 0.1667, 0.1666], ["Si", 0.3333, 0.5, 0.1666], ["Si", 0.5, 0.8333, 0.1666], ["Si", 0.5, 0.3333, 0.1666], ["Si", 0.6667, 0.6667, 0.1666], ["Si", 0.8333, 0.0, 0.1666], ["Si", 0.6667, 0.1667, 0.1666], ["Si", 0.8333, 0.5, 0.1666], ["Si", 0.0, 0.8333, 0.1666], ["Si", 0.0, 0.3333, 0.1666], ["C", 1.0, 0.5, 0.1804], ["C", 0.1667, 0.8333, 0.1804], ["C", 0.0, 0.0, 0.1804], ["C", 0.1667, 0.3333, 0.1804], ["C", 0.3333, 0.6667, 0.1804], ["C", 0.3333, 0.1667, 0.1804], ["C", 0.5, 0.5, 0.1804], ["C", 0.6667, 0.8333, 0.1804], ["C", 0.5, 1.0, 0.1804], ["C", 0.6667, 0.3333, 0.1804], ["C", 0.8333, 0.6667, 0.1804], ["C", 0.8333, 0.1667, 0.1804], ["Si", 1.0, 0.5, 0.2221], ["Si", 0.1667, 0.8333, 0.2221], ["Si", 0.0, 0.0, 0.2221], ["Si", 0.1667, 0.3333, 0.2221], ["Si", 0.3333, 0.6667, 0.2221], ["Si", 0.3333, 0.1667, 0.2221], ["Si", 0.5, 0.5, 0.2221], ["Si", 0.6667, 0.8333, 0.2221], ["Si", 0.5, 1.0, 0.2221], ["Si", 0.6667, 0.3333, 0.2221], ["Si", 0.8333, 0.6667, 0.2221], ["Si", 0.8333, 0.1667, 0.2221], ["C", 0.1667, 0.6667, 0.236], ["C", 0.3333, 0.0, 0.236], ["C", 0.1667, 0.1667, 0.236], ["C", 0.3333, 0.5, 0.236], ["C", 0.5, 0.8333, 0.236], ["C", 0.5, 0.3333, 0.236], ["C", 0.6667, 0.6667, 0.236], ["C", 0.8333, 0.0, 0.236], ["C", 0.6667, 0.1667, 0.236], ["C", 0.8333, 0.5, 0.236], ["C", 0.0, 0.8333, 0.236], ["C", 0.0, 0.3333, 0.236], ["H", 0.1667, 0.6667, 0.2596], ["H", 0.3333, 0.0, 0.2596], ["H", 0.1667, 0.1667, 0.2596], ["H", 0.3333, 0.5, 0.2596], ["H", 0.5, 0.8333, 0.2596], ["H", 0.5, 0.3333, 0.2596], ["H", 0.6667, 0.6667, 0.2596], ["H", 0.8333, 0.0, 0.2596], ["H", 0.6667, 0.1667, 0.2596], ["H", 0.8333, 0.5, 0.2596], ["H", 0.0, 0.8333, 0.2596], ["H", 0.0, 0.3333, 0.2596], ["O", 0.9155, 0.145, 0.9084], ["Ta", 0.3355, 0.8257, 0.6703], ["O", 0.188, 0.5087, 0.9175], ["Ta", 0.8209, 0.4927, 0.9363], ["O", 0.297, 0.9698, 0.6887], ["O", 0.2319, 0.5392, 0.8118], ["O", 0.1351, 0.7376, 0.8012], ["Ta", 0.7628, 0.4486, 0.8209], ["O", 0.5071, 0.9989, 0.6415], ["O", 0.7496, 0.6143, 0.8154], ["O", 0.9883, 0.8596, 0.6883], ["O", 0.4145, 0.3188, 0.8002], ["O", 0.5114, 0.9002, 0.6902], ["O", 0.5363, 0.5651, 0.8728], ["Ta", 0.8069, 0.8148, 0.6694], ["O", 0.3398, 0.6946, 0.8637], ["O", 0.447, 0.3711, 0.6939], ["O", 0.0144, 0.6564, 0.9175], ["Ta", 0.9624, 0.1061, 0.8094], ["O", 0.1651, 0.6554, 0.6863], ["O", 0.1797, 0.3365, 0.9649], ["O", 0.6981, 0.8601, 0.9088], ["O", 0.643, 0.4006, 0.8562], ["Ta", 0.1498, 0.641, 0.831], ["O", 0.7895, 0.2398, 0.6884], ["O", 0.0972, 0.0162, 0.7435], ["Ga", 0.1771, 0.6679, 0.9407], ["O", 0.3408, 0.3783, 0.9082], ["O", 0.364, 0.4644, 0.755], ["O", 0.4886, 0.5086, 0.9648], ["O", 0.1849, 0.8568, 0.6411], ["O", 0.6039, 0.7224, 0.7531], ["O", 0.2814, 0.0203, 0.7857], ["O", 0.4456, 0.6567, 0.9127], ["O", 0.8495, 0.7435, 0.7656], ["O", 0.1825, 0.1778, 0.6872], ["O", 0.6052, 0.9149, 0.8596], ["O", 0.49, 0.0089, 0.964], ["Ta", 0.6691, 0.0521, 0.8281], ["O", 0.8887, 0.5026, 0.7104], ["O", 0.6922, 0.3475, 0.9633], ["O", 0.0551, 0.7343, 0.7445], ["O", 0.317, 0.644, 0.9652], ["Ga", 0.6993, 0.69, 0.8945], ["O", 0.1009, 0.3765, 0.6948], ["O", 0.379, 0.5606, 0.6982], ["O", 0.3181, 0.3731, 0.8526], ["Ta", 0.3261, 0.4348, 0.7951], ["Ta", 0.5258, 0.5665, 0.7257], ["O", 0.3417, 0.1457, 0.9624], ["Ta", 0.1586, 0.0058, 0.6708], ["Ta", 0.2715, 0.3816, 0.6775], ["O", 0.0082, 0.992, 0.6402], ["Ta", 0.4997, 0.8466, 0.8952], ["O", 0.6765, 0.8524, 0.9648], ["O", 0.8573, 0.3729, 0.9071], ["O", 0.7517, 0.2136, 0.8548], ["O", 0.4705, 0.4743, 0.641], ["Ta", 0.0768, 0.819, 0.8931], ["O", 0.9728, 0.9947, 0.9618], ["O", 0.9434, 0.1317, 0.8485], ["Ta", 0.9162, 0.2758, 0.8807], ["O", 0.311, 0.8268, 0.9138], ["O", 0.6807, 0.8417, 0.6402], ["O", 0.8241, 0.6852, 0.6409], ["O", 0.8099, 0.9846, 0.6866], ["O", 0.4687, 0.2168, 0.9072], ["O", 0.4833, 0.9995, 0.8179], ["O", 0.9825, 0.4828, 0.6418], ["O", 0.1931, 0.8306, 0.9632], ["O", 0.0023, 0.5156, 0.9633], ["Ta", 0.7002, 0.0617, 0.6715], ["O", 0.8509, 0.4796, 0.7801], ["O", 0.6557, 0.3317, 0.6412], ["O", 0.8166, 0.1501, 0.7973], ["O", 0.703, 0.5343, 0.9131], ["O", 0.5577, 0.028, 0.9108], ["Ta", 0.0834, 0.894, 0.77], ["O", 0.2007, 0.9939, 0.9114], ["Ta", 0.3089, 0.5135, 0.8783], ["O", 0.1788, 0.353, 0.6401], ["O", 0.3389, 0.6962, 0.6402], ["O", 0.6514, 0.4994, 0.7385], ["O", 0.8973, 0.7989, 0.8854], ["O", 0.8187, 0.1483, 0.6379], ["O", 0.1007, 0.4182, 0.8669], ["Ta", 0.3873, 0.043, 0.9317], ["O", 0.9467, 0.5025, 0.8371], ["O", 0.3747, 0.1623, 0.8506], ["O", 0.1316, 0.2634, 0.7962], ["O", 0.8364, 0.6458, 0.9635], ["O", 0.3344, 0.1676, 0.6414], ["Ta", 0.3273, 0.4807, 0.9415], ["O", 0.6296, 0.2614, 0.8053], ["O", 0.6748, 0.6826, 0.6951], ["O", 0.9949, 0.9495, 0.8025], ["Ga", 0.5106, 0.3386, 0.6592], ["Ta", 0.4645, 0.3378, 0.8755], ["Ta", 0.421, 0.1483, 0.8112], ["O", 0.8228, 0.1465, 0.9639], ["Ta", 0.9963, 0.4649, 0.6831], ["O", 0.1493, 0.7851, 0.8592], ["O", 0.5061, 0.6087, 0.8052], ["Ta", 0.6925, 0.7332, 0.7916], ["O", 0.727, 0.9017, 0.811], ["Ta", 0.8251, 0.0021, 0.9404], ["Ta", 0.86, 0.5801, 0.7467]]}, "definitions": "The barrier for holes is the channel's valence edge less the insulator's, and that for electrons is the insulator's conduction edge less the channel's. By our own rule, the glass's valence edge passes over one filled level for every 20 anions, which in oxides usually puts it 0.2 to 0.7 eV under the highest, and with nitrogen can put it further. Its conduction edge passes over up to as many empty levels that are spread over fewer than ten atoms.", "run_times": ["r²SCAN and HSE06 on the channel's crystal (8 atoms): 8 s on 16 vCPUs (Intel Xeon).", "melt, quench and vibrations of the glass with PET-MAD, 6 runs (102 atoms): 1,835 to 2,426 s each on 4 vCPUs (AMD EPYC).", "r²SCAN relaxation of the glass in the DFT code, 6 runs (102 atoms): 229 to 603 s each on 16 vCPUs (AMD EPYC).", "levels of the glass in the DFT code, once with HSE06 and twice with dielectric-dependent PBE0, 6 runs (102 atoms): 253 to 460 s each on 16 vCPUs (AMD EPYC, Intel Xeon).", "melt and quench of the insulator on the channel with PET-MAD, 10 runs (275 atoms): 1,042 to 1,812 s each on 16 vCPUs (AMD EPYC).", "r²SCAN relaxation of the stack in the DFT code, 10 runs (371 atoms): 186 to 407 s each on 16 vCPUs (AMD EPYC, Intel Xeon)."]}